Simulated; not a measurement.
{"formula": "Al2Te3", "space_group": "Cc", "property": "infrared spectrum", "method": {"name": "r²SCAN+rVV10, from the harmonic vibrations at Γ and the Born charges, with the response to a field in r²SCAN", "program": "dft", "known_error": "In our tests of r²SCAN on 200 measured infrared and Raman lines of 41 crystals, half of the frequencies were within 1.6% and nine in ten within 7%, soft ones worst, but no intensity was compared with a measurement."}, "notes": ["By symmetry, the optical modes are 13A′ + 14A″, seen in both Raman and infrared spectra.", "Only a few kinds of bond are examined in naming a mode's motion, so it may also stretch others.", "The lines are at their harmonic, transverse frequencies. Stability away from Γ wasn't calculated. Intensities are areas, averaged over directions and for a mole of the formula as it's written. A relative one has the largest as 100. Brackets give the direction of the field that is absorbed. Only the main shares of the kinetic energy are given.", "The values leave out spin–orbit coupling.", "The remaining notes are on the crystal's structure and ground state.", "The gap in r²SCAN+rVV10 is typically 20 to 30% too narrow, by our tests.", "With spin–orbit coupling a gap in r²SCAN+rVV10 is usually too narrow, so it needn't be nearer the real one than the gap without."], "caution": "Some of these results are doubtful; see the notes after them.", "structure": {"cell": {"a": 7.265, "b": 12.728, "c": 7.241, "beta": 108.63}, "sites": [["Al", "4a", 0, 0.0856, 0], ["Al", "4a", 0.0299, 0.2511, 0.5024], ["Te", "4a", 0.1306, 0.4175, 0.3615], ["Te", "4a", 0.1416, 0.2595, 0.89], ["Te", "4a", 0.1654, 0.0783, 0.3856]], "relaxed_in": "r²SCAN+rVV10", "starting_structure": "a calculated one from the Alexandria database"}, "values": {"infrared_active_lines": 27, "strongest_line_cm-1": 265, "its_intensity_km_per_mol": 310, "total_intensity_km_per_mol": 1513, "highest_polar_longitudinal_frequency_cm-1": 371, "lines": [{"frequency_cm-1": 46, "symmetry": "A″ (∥ b)", "relative_intensity": 0, "raman_active": true, "kinetic_energy": "Te 90%"}, {"frequency_cm-1": 47, "symmetry": "A′ (⊥ b)", "relative_intensity": 1, "raman_active": true, "kinetic_energy": "Te 91%"}, {"frequency_cm-1": 53, "symmetry": "A″ (∥ b)", "relative_intensity": 0, "raman_active": true, "kinetic_energy": "Te 94%"}, {"frequency_cm-1": 65, "symmetry": "A′ (⊥ b)", "relative_intensity": 2, "raman_active": true, "kinetic_energy": "Te 92%"}, {"frequency_cm-1": 73, "symmetry": "A′ (⊥ b)", "relative_intensity": 0, "raman_active": true, "kinetic_energy": "Te 87%"}, {"frequency_cm-1": 75, "symmetry": "A″ (∥ b)", "relative_intensity": 0, "raman_active": true, "kinetic_energy": "Te 92%"}, {"frequency_cm-1": 83, "symmetry": "A″ (∥ b)", "relative_intensity": 0, "raman_active": true, "kinetic_energy": "Te 95%"}, {"frequency_cm-1": 85, "symmetry": "A′ (⊥ b)", "relative_intensity": 0, "raman_active": true, "kinetic_energy": "Te 91%"}, {"frequency_cm-1": 99, "symmetry": "A′ (⊥ b)", "relative_intensity": 0, "raman_active": true, "kinetic_energy": "Te 89%"}, {"frequency_cm-1": 100, "symmetry": "A″ (∥ b)", "relative_intensity": 0, "raman_active": true, "kinetic_energy": "Te 86%"}, {"frequency_cm-1": 100, "symmetry": "A″ (∥ b)", "relative_intensity": 0, "raman_active": true, "kinetic_energy": "Te 90%"}, {"frequency_cm-1": 115, "symmetry": "A′ (⊥ b)", "relative_intensity": 0, "raman_active": true, "kinetic_energy": "Te 96%"}, {"frequency_cm-1": 139, "symmetry": "A″ (∥ b)", "relative_intensity": 0, "raman_active": true, "kinetic_energy": "Te 99%"}, {"frequency_cm-1": 142, "symmetry": "A′ (⊥ b)", "relative_intensity": 0, "raman_active": true, "kinetic_energy": "Te 99%"}, {"frequency_cm-1": 142, "symmetry": "A″ (∥ b)", "relative_intensity": 0, "raman_active": true, "kinetic_energy": "Te 99%"}, {"frequency_cm-1": 258, "symmetry": "A′ (⊥ b)", "relative_intensity": 61, "raman_active": true, "kinetic_energy": "Al 83%, Te 17%", "motion": "stretches Al–Te"}, {"frequency_cm-1": 263, "symmetry": "A″ (∥ b)", "relative_intensity": 0, "raman_active": true, "kinetic_energy": "Al 85%, Te 15%", "motion": "stretches Al–Te"}, {"frequency_cm-1": 265, "symmetry": "A′ (⊥ b)", "relative_intensity": 100, "raman_active": true, "kinetic_energy": "Al 83%, Te 17%", "motion": "stretches Al–Te"}, {"frequency_cm-1": 275, "symmetry": "A″ (∥ b)", "relative_intensity": 59, "raman_active": true, "kinetic_energy": "Al 85%, Te 15%", "motion": "stretches Al–Te"}, {"frequency_cm-1": 275, "symmetry": "A′ (⊥ b)", "relative_intensity": 36, "raman_active": true, "kinetic_energy": "Al 85%, Te 15%", "motion": "stretches Al–Te"}, {"frequency_cm-1": 295, "symmetry": "A″ (∥ b)", "relative_intensity": 42, "raman_active": true, "kinetic_energy": "Al 91%", "motion": "stretches Al–Te"}, {"frequency_cm-1": 307, "symmetry": "A′ (⊥ b)", "relative_intensity": 12, "raman_active": true, "kinetic_energy": "Al 90%", "motion": "stretches Al–Te"}, {"frequency_cm-1": 313, "symmetry": "A″ (∥ b)", "relative_intensity": 8, "raman_active": true, "kinetic_energy": "Al 96%", "motion": "stretches Al–Te"}, {"frequency_cm-1": 327, "symmetry": "A″ (∥ b)", "relative_intensity": 45, "raman_active": true, "kinetic_energy": "Al 88%", "motion": "stretches Al–Te"}, {"frequency_cm-1": 332, "symmetry": "A′ (⊥ b)", "relative_intensity": 84, "raman_active": true, "kinetic_energy": "Al 88%", "motion": "stretches Al–Te"}, {"frequency_cm-1": 352, "symmetry": "A″ (∥ b)", "relative_intensity": 2, "raman_active": true, "kinetic_energy": "Al 90%", "motion": "stretches Al–Te"}, {"frequency_cm-1": 361, "symmetry": "A′ (⊥ b)", "relative_intensity": 33, "raman_active": true, "kinetic_energy": "Al 91%", "motion": "stretches Al–Te"}]}, "ground_state": {"method": "r²SCAN+rVV10", "program": "dft", "energy_above_hull_meV_per_atom": 0, "magnetic_order": "none"}, "notes_on_the_results": {"notes": ["The second strongest line, at 332 cm⁻¹, is 84% as strong as the strongest, so a small error could make them change places.", "The Born charges, as means over directions and each element's atoms, are 2.41 for Al and −1.61 for Te. A line's dipole needn't follow from the mean Born charges, since their principal values run from −2.41 to −0.63 for Te."]}, "run_times": {"this_property": ["r²SCAN+rVV10 finite-difference Γ-point phonons with their ground state (10 atoms, 60 k-points): 3.0 min on 16 vCPUs (Intel Xeon).", "r²SCAN DFPT permittivity and Born charges with their ground state (10 atoms, 60 k-points, further k-points of its own for the field's response): 84 s on 16 vCPUs (Intel Xeon).", "Together these used 70 vCPU-minutes."]}}